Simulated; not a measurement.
{"formula": "LiPb2Br6", "space_group": "Pnnm", "property": "Bader charges", "method": {"name": "r²SCAN+rVV10, with Bader's analysis of the density", "program": "our DFT code", "known_error": "In our tests on over 100 crystals, our DFT code's and VASP's mean charges of an element differed by 0.01 e in the median, and by about 0.3 e at most, in perchlorates, where our DFT code's match a calculation with all the electrons."}, "notes": ["A Bader charge is not an oxidation state: in a salt it's usually smaller, and in an alloy it also counts how the atoms share the space.", "Our own script averages the atoms' charges, and gives any maximum of the density on a bond between two like atoms of a non-metal or metalloid to those atoms.", "Electrons between the atoms, as in an electride, count as an atom's unless the density has a maximum there.", "The values leave out spin–orbit coupling."], "caution": "The crystal's structure or ground state is in some doubt; see the notes after the results.", "values": {"mean_charges_e": {"Li": 0.91, "Pb": 1.24, "Br": -0.57}, "mean_basin_volumes_Å3": {"Li": 3.9, "Pb": 23.5, "Br": 38.6}}, "structure": {"cell": {"a": 6.569, "b": 7.1, "c": 12.211}, "sites": [["Li", "2a", 0, 0, 0], ["Pb", "4f", 0, 0.5, 0.1724], ["Br", "4g", 0.242, 0.3125, 0], ["Br", "8h", 0.2503, 0.8375, 0.1525]], "relaxed_in": "r²SCAN+rVV10", "starting_structure": "a calculated one from the Alexandria database"}, "ground_state": {"method": "r²SCAN+rVV10", "program": "our DFT code", "energy_above_hull_meV_per_atom": 84, "magnetic_order": "none"}, "notes_on_the_results": {"notes": ["The remaining notes are on the crystal's structure and ground state.", "In our runs, under 1% of the halogen-rich crystals that began from a measured structure were metals without moments. So the real crystal may distort, split its valences or take moments, and have a gap, though HSE06 seldom opened one in such a metal's own structure."]}, "run_times": {"this_property": ["Our DFT code, r²SCAN+rVV10 single point with Bader charges (18 atoms, 150 k-points): 26 s on 16 vCPUs (Intel Xeon)."]}}